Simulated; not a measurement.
{"formula": "Fr2NbI2Br4", "space_group": "I4/mmm", "property": "electric field gradients and quadrupole couplings", "method": {"name": "r²SCAN+rVV10", "program": "dft", "known_error": "In our tests on 74 crystals, none a known magnet or with a U, 83 quadrupole couplings lay typically 10% from the measured ones, but small ones can be far off, and in four salts with nearly degenerate d orbitals Fe's Mössbauer splittings were mostly 1.6 to 3 times too large."}, "notes": ["The gradients are for atoms at rest. Vzz is the tensor's principal value of largest size. A coupling is the size of eQVzz/h, for the isotope's tabulated quadrupole moment Q (Stone, IAEA, INDC(NDS)-0833, 2021).", "Spin–orbit coupling is left out, which can move the gradients at and beside I. In our tests it moved some heavy elements' by next to nothing, and Bi's in Bi₂Se₃ by over half.", "We haven't compared a gradient at Fr with measurement, so the known error doesn't cover it.", "The remaining notes are on the crystal's structure and ground state.", "Nearly all the compounds of Fr from which the hull is built are copies of like elements' compounds, so a missing competing phase is likelier than usual.", "Without a U, the gap in r²SCAN+rVV10 of a compound with moments on an open d shell can be several times too narrow.", "r²SCAN+rVV10 can choose the wrong magnetic order, or give one to a crystal that really has none."], "caution": "Some of these results are doubtful; see the notes after them.", "structure": {"cell": {"a": 7.909, "c": 11.002}, "sites": [["Fr", "4d", 0, 0.5, 0.25], ["Nb", "2a", 0, 0, 0], ["I", "4e", 0, 0, 0.2572], ["Br", "8h", 0.2308, 0.2308, 0]], "relaxed_in": "r²SCAN+rVV10", "starting_structure": "a guess, made by putting other elements into another crystal's structure, with its cell estimated from like compounds, by learned potentials and a fit to DFT's volumes"}, "values": {"sites": {"Fr": {"Vzz_1e21_V_per_m2": -5.31, "asymmetry": 0.82}, "Nb": {"Vzz_1e21_V_per_m2": 10.4, "asymmetry": 0.23, "isotope": "93Nb", "quadrupole_coupling_size_MHz": 80.8, "highest_NQR_line_MHz": 13.4}, "I": {"Vzz_1e21_V_per_m2": 28.7, "asymmetry": 0.41, "isotope": "127I", "quadrupole_coupling_size_MHz": 477, "highest_NQR_line_MHz": 139}, "Br": {"Vzz_1e21_V_per_m2": 18.1, "asymmetry": 0.55, "Vzz_axis": "at right angles to c (towards a neighbouring Nb)", "isotope": "79Br", "quadrupole_coupling_size_MHz": 135, "highest_NQR_line_MHz": 71.0}}}, "ground_state": {"method": "r²SCAN+rVV10", "program": "dft", "energy_above_hull_meV_per_atom": 5, "magnetic_order": "ferromagnetic", "kind_of_order_is_decided_in_this_method": false}, "notes_on_the_results": {"notes": ["By Löwdin's projections, Br's p orbital along the axis of Vzz holds 1.71 electrons, and the two across it 1.89 each on average. These counts move charge from anions to cations, so they compare only between sites with like neighbours, and to about 0.03 electron. In our tests an imbalance of under 0.2 electron followed the gradient poorly.", "The gradients are those of the magnetic state, whose order, uneven filling of the orbitals or slight distortion can give a site a gradient or an asymmetry that the structure's symmetry forbids. Where it makes a site's atoms differ, the largest is given. Vzz runs from +14.1 to +18.1 at Br. An NQR line leaves out the hyperfine field of that order, which would split it.", "Where the asymmetry is near 1, Vzz's sign and axis say little.", "The remaining notes are on the crystal's structure and ground state.", "The magnetic order is undecided, since the lowest states are too close to rank with confidence.", "A distortion to a lower symmetry strains the crystal by up to 2.8% and shifts atoms by up to 0.04 Å, which is averaged out in the structure that is given."]}, "run_times": {"this_property": ["r²SCAN+rVV10 single point with electric field gradients (18 atoms, 150 k-points, spin-polarised): 2.2 min on 16 vCPUs (Intel Xeon).", "r²SCAN+rVV10 single point (18 atoms, 150 k-points, spin-polarised): 2.7 min on 16 vCPUs (Intel Xeon).", "Together these used 79 vCPU-minutes."]}}